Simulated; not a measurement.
{"formula": "Ca4Ta2O9", "space_group": "P-3c1", "property": "lattice thermal conductivity", "of": {"temperature_K": 600}, "method": {"name": "the phonons' Boltzmann equation with three-phonon, four-phonon and isotope scattering, and wave-like tunnelling between branches, on forces from r²SCAN", "program": "The DFT code, phono3py 4.13 and FourPhonon 1.3, with our own scripts for the force constants", "known_error": "In our test of r²SCAN near 300 K on 7 crystals with such strongly damped phonons, it was typically a factor of 1.4 from the measured value, and mostly too low."}, "notes": ["The crystal is taken as perfectly ordered, and any mixing of its elements on one kind of site, as in a solid solution, would usually lower the conductivity, and greatly if their masses differ widely.", "The conductivity is a mean over directions, for the perfect lattice as it is at 0 K, whether or not that survives to this temperature.", "The force constants were fitted to the forces in 48 randomly displaced supercells, with Born charges found by perturbation theory with r²SCAN.", "The strongest bonds set the cubic forces' share, which says little of a loosely held atom.", "The carriers' medians are weighted by the heat that each mode carries, and that of the free path needn't be the product of the other two. These medians follow whichever modes still carry the heat, so more scattering can raise them.", "Branches are counted from the lowest at each wavevector.", "The phonons' mesh has 147 wavevectors, and a listed mode's share of the heat is that of all its equivalent wavevectors together. The modes nearest Γ also stand for the longer waves that the mesh misses, so their shares, and those of the lowest frequencies, depend on the mesh.", "Tunnelling between branches is in the conductivity, and is left out of the shares of the heat and of the medians.", "The grains' walls are taken to scatter every phonon. The values by axis within one grain have the bulk crystal's tunnelling.", "An element's sites are numbered in the order in which the structure lists them.", "Wavevectors q are in the reciprocal axes of the conventional cell.", "The values leave out spin–orbit coupling.", "The remaining notes are on the crystal's structure and ground state.", "In a wide-gap oxide of Ti, V, Nb, Ta, Mo or W, the gap in r²SCAN is typically 0 to 15% below the measured edge of absorption, by our tests."], "caution": "Some of these results are doubtful; see the notes after them.", "values": {"conductivity_W_per_m_K": 2.7, "conductivity_by_axis_W_per_m_K": {"a": 2.6, "b": 2.6, "c": 2.7}, "isotopically_pure_conductivity_W_per_m_K": 2.7, "conductivity_in_100_nm_grains_W_per_m_K": 2.2, "conductivity_by_axis_within_one_100_nm_grain_W_per_m_K": {"a": 2.3, "b": 2.3, "c": 2.1}, "frequency_below_which_heat_is_carried_in_100_nm_grains_cm-1": {"50%": 65, "90%": 224}, "percent_of_heat_by_the_lowest_three_branches_in_100_nm_grains": 52, "lattice_thermal_diffusivity_mm2_per_s": 0.93, "isochoric_heat_capacity_MJ_per_m3_K": 2.87, "heat_carriers": {"median_free_path_nm": 19, "median_speed_km_per_s": 2.9, "median_lifetime_ps": 6.0, "percent_of_heat_capacity_that_carries_half_the_heat": 0.58}, "frequency_below_which_heat_is_carried_cm-1": {"50%": 60, "90%": 191}, "percent_of_heat_by_frequency_cm-1": {"0 to 50": 38, "50 to 100": 40, "100 to 150": 8, "150 to 200": 5, "200 to 250": 3, "250 to 300": 1, "over 300": 5}, "percent_of_heat_by_branch": {"1": 15, "2": 28, "3": 16, "4": 8, "5": 8, "6": 2, "7 to 90": 23}, "modes_that_carry_the_most_heat": [{"branch": 2, "at": "q = (1/7, 0, 0)", "equivalent_wavevectors": 6, "frequency_cm-1": 31, "speed_km_per_s": 3.1, "lifetime_ps": 19, "percent_of_heat": 8.0}, {"branch": 2, "at": "q = (1/7, 0, 1/3)", "equivalent_wavevectors": 6, "frequency_cm-1": 41, "speed_km_per_s": 3.3, "lifetime_ps": 16, "percent_of_heat": 5.9}, {"branch": 3, "at": "q = (1/7, 0, 0)", "equivalent_wavevectors": 6, "frequency_cm-1": 61, "speed_km_per_s": 4.8, "lifetime_ps": 6.2, "percent_of_heat": 5.8}, {"branch": 3, "at": "q = (0, 0, 1/3)", "equivalent_wavevectors": 2, "frequency_cm-1": 43, "speed_km_per_s": 5.4, "lifetime_ps": 17, "percent_of_heat": 5.8}, {"branch": 2, "at": "q = (0, 1/7, 1/3)", "equivalent_wavevectors": 6, "frequency_cm-1": 43, "speed_km_per_s": 2.9, "lifetime_ps": 16, "percent_of_heat": 4.5}, {"branch": 1, "at": "q = (0, 1/7, 1/3)", "equivalent_wavevectors": 6, "frequency_cm-1": 41, "speed_km_per_s": 3.2, "lifetime_ps": 13, "percent_of_heat": 4.3}, {"branch": 1, "at": "q = (1/7, 0, 0)", "equivalent_wavevectors": 6, "frequency_cm-1": 28, "speed_km_per_s": 2.8, "lifetime_ps": 9.8, "percent_of_heat": 3.2}, {"branch": 5, "at": "q = (0, 1/7, 1/3)", "equivalent_wavevectors": 6, "frequency_cm-1": 68, "speed_km_per_s": 4.9, "lifetime_ps": 3.8, "percent_of_heat": 3.2}], "heat_capacity_weighted_anharmonic_linewidth_percent_of_frequency": 4.5, "cubic_forces_at_classical_thermal_displacements_percent_of_harmonic": 22, "four_phonon_percent_of_heat_carrying_phonons_scattering": 8, "tunnelling_percent_of_conductivity": 25}, "structure": {"cell": {"a": 5.624, "c": 14.736}, "sites": [["Ca", "4d", "1/3", "2/3", 0.0245], ["Ca", "4d", "1/3", "2/3", 0.3051], ["Ta", "4c", 0, 0, 0.1464], ["O", "6f", 0.2617, 0, 0.25], ["O", "12g", 0.0403, 0.3233, 0.911]], "relaxed_in": "r²SCAN", "starting_structure": "a calculated one from the Materials Project"}, "ground_state": {"method": "r²SCAN", "program": "dft", "energy_above_hull_meV_per_atom": 16, "magnetic_order": "none"}, "notes_on_the_results": {"notes": ["The conductivity would be 6% higher without four-phonon scattering, and unchanged in the relaxation-time approximation.", "Our own correction for the longest sound waves, which phono3py's mesh samples poorly, gives 14% of the conductivity.", "Tunnelling isn't calculated again for the mean values without four-phonon scattering, with one isotope of each element and in grains, but is held at 0.67 W/(m K).", "By the fitted force constants, the lowest optical mode at Γ is 67 cm⁻¹, moving the atoms mostly perpendicular to c, with 60% of its kinetic energy on Ta, 22% on O (12% on O2) and 19% on Ca (18% on Ca2); and the lowest mode of the waves that double the cell, at A, is 34 cm⁻¹, moving the atoms mostly perpendicular to c, with 55% of its kinetic energy on Ta, 24% on Ca (12% on Ca1 and 12% on Ca2) and 21% on O (14% on O2). Under 40 cm⁻¹ the fit can be off by tens of cm⁻¹, and can hide a weak instability.", "At 600 K its phonons are strongly damped. Heat then also shifts their frequencies, which is left out, and can change the value by a third or more.", "A separate calculation of its harmonic spectrum, by frozen waves, found no imaginary mode at its own wavevectors.", "The remaining notes are on the crystal's structure and ground state.", "The crystal lies 16 meV per atom above another structure of this formula, one from the Materials Project in space group P2_1/c."]}, "run_times": {"this_property": ["Drawing of randomly displaced supercells: 2 s on 4 vCPUs (AMD EPYC).", "r²SCAN single point, 52 runs: from 13 s (90 atoms, 4 k-points) to 74 s (150 atoms, 3 k-points) on 16 vCPUs (AMD EPYC), summing to 23 min.", "r²SCAN DFPT permittivity and Born charges with their ground state (30 atoms, 36 k-points, further k-points of its own for the field's response): 14 s on 16 vCPUs (AMD EPYC).", "phono3py and FourPhonon, phonon Boltzmann transport with three-phonon scattering and randomly sampled four-phonon processes, after a fit of force constants to given forces (30 atoms, 147 three-phonon q-points): 3.6 min on 16 vCPUs (Intel Xeon).", "Together these used 7.2 vCPU-hours."]}}